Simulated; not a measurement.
{"formula": "HgIn4P4S", "space_group": "R3m", "property": "point defect", "of": {"defect": "Hg on In's site", "site": ["In", "3a", 0, 0, 0.5969]}, "method": {"name": "HSE06 supercell at one k-point, with the atoms held where r²SCAN+rVV10 left them after a search in PBEsol, and corrected for its size", "program": "VASP 6.6.1, with our DFT code for the band gap and the permittivities, and pydefect 0.10.1 for the correction"}, "notes": ["Charges from +3 to −1 were calculated, in a supercell of 70 atoms whose images lie 11.0 Å apart. There, at one mean-value k-point, away from Γ, VASP relaxed 17 defect structures with PBEsol, and then, with r²SCAN+rVV10, the best at each charge that the defect held. A relaxation stops, often at its first step in the second functional, once it is predicted to gain under 4 meV more in the first or 8 meV in the second, and that gain is counted. One that runs out of steps may have up to 50 meV left. The size correction (after Kumagai and Oba) uses a static permittivity of 13.1 to 15.1 by axis. Of three sites it is on the one that is lowest at a charge of −1, by 0.04 and 0.16 eV in PBEsol. Its other charges were started only there, and on another site its levels may differ. Of the four sites that In has, only three were calculated.", "Only the nearest neighbours are listed, so longer bonds may be left out.", "The remaining notes are on the crystal's structure and ground state.", "Without spin–orbit coupling, a narrow gap in r²SCAN+rVV10 of a compound of Sb, Te, Hg or Tl can be too wide as well as too narrow."], "caution": "Some of these results are doubtful; see the notes after them.", "values": {"host_band_gap_eV": 1.17, "stable_charges": [0, -1], "transition_levels": [{"charges": "0/-1", "above_valence_band_eV": null, "below_conduction_band_eV": null}]}, "structure": {"cell": {"a": 4.158, "c": 51.099}, "sites": [["Hg", "3a", 0, 0, 0], ["In", "3a", 0, 0, 0.1974], ["In", "3a", 0, 0, 0.3976], ["In", "3a", 0, 0, 0.5969], ["In", "3a", 0, 0, 0.7975], ["P", "3a", 0, 0, 0.0481], ["P", "3a", 0, 0, 0.2474], ["P", "3a", 0, 0, 0.4477], ["P", "3a", 0, 0, 0.8475], ["S", "3a", 0, 0, 0.6455]], "relaxed_in": "r²SCAN+rVV10", "starting_structure": "a calculated one, made by putting other elements into a structure from the Materials Project or the Crystallography Open Database and relaxing it with the learned potential PET-OMat"}, "ground_state": {"method": "r²SCAN+rVV10", "program": "our DFT code", "energy_above_hull_meV_per_atom": 26, "magnetic_order": "none"}, "notes_on_the_results": {"notes": ["VASP then ran HSE06 on three of the defect's structures and on the perfect cell, with the atoms held. Those are the states that were stable in r²SCAN or might become so, and the hybrid hasn't tested any other charge. The valence-band top is the perfect cell's highest level, moved by r²SCAN's step from its k-point to the true top, and the gap of 1.2 eV is HSE06's by our DFT code. These values leave out spin–orbit coupling, which narrows the ground state's gap by 0.04 eV.", "A carrier is widely spread in the hybrid. In so small a cell its exchange with itself and the size correction then make its level too deep, so that isn't settled. In our tests such acceptors came out 0.15 to 0.35 eV deeper than measured.", "As the Fermi level rises through the gap, the defect's charge goes from 0 to −1. (0/−1) isn't settled, and came out 0.05 eV above the valence-band top and 1.12 eV below the conduction-band bottom. No positive state was found to be stable in the gap (though the crossing (+1/0) lies only 0.08 eV inside the valence band).", "Counting from the valence-band top, the study from r²SCAN+rVV10's energies, in the same gap, has (0/−1) shallow, about 0.035 eV from the valence-band top by a hydrogen-like model.", "At a charge of −1, it has 3 P at 2.51 Å and 1 S at 2.64 Å, where In had 1 S at 2.48 Å and 3 P at 2.54 Å. At a charge of 0, with one unpaired electron and 42% of the atoms' spin on six P and one Hg, it has 3 P at 2.48 Å and 1 S at 2.58 Å, where In had 1 S at 2.48 Å and 3 P at 2.54 Å.", "At a charge of 0 a carrier has a wide orbital, which in so small a cell gains up to 0.07 eV too much by exchange with itself, so it may be bound that much less."], "on_the_method": {"known_error": "This sort of defect wasn't checked systematically, but donors' levels deeper than 0.1 eV were 0.3 eV from measured ones on average, and anion vacancies' 0.5 eV."}}, "run_times": {"this_property": ["Our DFT code, r²SCAN single point, 2 runs (10 atoms): 12 s (49 k-points) and 19 s (196 k-points) on 4 vCPUs (AMD EPYC).", "Our DFT code, r²SCAN single point with band energies, 2 runs (10 atoms, 121 k-points): 11 s (bands at 3 k-points) and 28 s (bands at 72 k-points) on 4 vCPUs (AMD EPYC).", "Our DFT code, HSE06 single point with band energies (10 atoms, 100 k-points, bands at 1 k-point): 29 min on 16 vCPUs (AMD EPYC).", "Our DFT code, r²SCAN single point with band energies (10 atoms, 100 k-points, bands at 4 k-points): 9 s on 4 vCPUs (AMD EPYC).", "Our DFT code, r²SCAN DFPT Γ-point phonons, permittivity and Born charges with their ground state (10 atoms, 121 k-points, 800-point k-mesh for the density and further k-points of its own for the field's response): 1.8 min on 16 vCPUs (AMD EPYC).", "pydefect, finite-size charge corrections, 19 runs: 2 to 5 s each on 4 vCPUs, summing to 62 s.", "Its runs, timed or not, include those on the perfect crystal, and the semilocal search for the defect's structures."]}}